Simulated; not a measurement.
{"formula": "Fr2NaSbF6", "space_group": "Fm-3m", "property": "refractive index and optical absorption", "method": {"name": "r²SCAN by independent particles, moved to HSE06's gap, without excitons, local fields, phonons or spin–orbit coupling", "program": "dft", "known_error": "In our tests on 54 crystals with direct gaps over 1.2 eV, it missed the refractive index measured below the gap by 3% on average, while Abbe numbers were about a quarter too high, and absorption near the edge was often only half the measured."}, "notes": ["The onsets rest on HSE06's gap, which is too narrow in such halides, and leave out excitons, which lower a real edge and so take back part of that error. In our tests on five, that gap lay from 1.5 eV under the measured edge of absorption to 0.3 above it.", "The remaining notes are on the crystal's structure and ground state.", "Nearly all the compounds of Fr from which the hull is built are copies of like elements' compounds, so a missing competing phase is likelier than usual.", "The gap of a halide in r²SCAN is typically 25 to 35% too narrow, by our tests.", "With spin–orbit coupling a gap in r²SCAN is usually too narrow, so it needn't be nearer the real one than the gap without."], "caution": "Some of these results are doubtful; see the notes after them.", "values": {"refractive_index_at_long_wavelengths": 1.66, "electronic_permittivity": 2.76, "refractive_index_at_589_nm": 1.69, "abbe_number": 37, "onset_of_direct_absorption_at_1_per_μm_eV": 5.65, "onset_above_band_gap_eV": 0.18, "onset_of_direct_absorption_at_10_per_μm_eV": 5.66, "direct_absorption_at_589_nm_per_μm": 0, "efficiency_of_an_ideal_solar_cell_0.5_μm_thick_by_direct_absorption_percent": 0.0}, "structure": {"cell": {"a": 9.188}, "sites": [["Fr", "8c", 0.25, 0.25, 0.25], ["Na", "4a", 0, 0, 0], ["Sb", "4b", 0.5, 0.5, 0.5], ["F", "24e", 0.2587, 0, 0]], "relaxed_in": "r²SCAN", "starting_structure": "a guess, made by putting other elements into another crystal's structure, with its cell estimated from like compounds, by learned potentials and a fit to DFT's volumes"}, "ground_state": {"method": "r²SCAN", "program": "dft", "energy_above_hull_meV_per_atom": 68, "magnetic_order": "none"}, "notes_on_the_results": {"notes": ["Every transition is moved up by 0.83 eV, which makes the least direct gap 5.65 eV, as in HSE06. The band gap in HSE06 is 5.46 eV, and without phonons nothing is absorbed between the two.", "The transition across r²SCAN's least direct gap, at L, is allowed: its Kane energy 2|p|²/m is 1.85 eV, as a mean over polarisations.", "Up to 13 eV, the mean ε₂, smoothed by 0.1 eV, has peaks of 4.4 at 5.8 eV, 6.4 at 6.2 eV, 4.2 at 9.8 eV and 2.5 at 12.1 eV.", "Spin–orbit coupling, which is left out, narrows the least direct gap by 0.13 eV, and may move the onsets by as much."]}, "run_times": {"this_property": ["HSE06 single point with band energies (10 atoms, 3×3×3 k-mesh, bands at 5 k-points): 13 s on 16 vCPUs (Intel Xeon).", "r²SCAN single point with independent-particle optics, 2 runs (10 atoms, 5×5×5 k-mesh): 19 s (1 k-point for the optics, 23 empty bands) and 3.5 min (39 empty bands, k·p interpolation between the k-points) on 4 vCPUs (Intel Xeon).", "Together these used 19 vCPU-minutes."]}}